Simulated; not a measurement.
{"formula": "Zn4MnS5", "space_group": "P3m1", "property": "magnetic ground state among collinear orders", "method": {"name": "r²SCAN", "program": "dft", "known_error": "On insulators without a U in our tests, it told rightly whether a magnet has a net moment or is an antiferromagnet in 124 of 135, missed measured ordered moments by 0.4 μB on average, and gave an order to 9 of 22 that really have none. Its competing phases and elements may have used one too. Put on one zero, their energies agreed within 0.13 meV per atom in nine of ten, but about one magnetic run in fifty ended in another state."}, "notes": ["The moments are spins alone, and a site's is that within a sphere whose radius is about 0.4 of its atom's shortest bond.", "A label such as Mn1 counts that element's sites, in the structure's order."], "caution": "Some of these results are doubtful; see the notes after them.", "structure": {"cell": {"a": 3.822, "c": 31.553}, "sites": [["Zn", "1a", 0, 0, 0], ["Zn", "1a", 0, 0, 0.1974], ["Zn", "1a", 0, 0, 0.3948], ["Zn", "1a", 0, 0, 0.5922], ["Zn", "1a", 0, 0, 0.7961], ["Zn", "1b", "1/3", "2/3", 0.0987], ["Zn", "1b", "1/3", "2/3", 0.2961], ["Zn", "1b", "1/3", "2/3", 0.4936], ["Mn", "1b", "1/3", "2/3", 0.6946], ["Mn", "1b", "1/3", "2/3", 0.8984], ["S", "1a", 0, 0, 0.0741], ["S", "1a", 0, 0, 0.2715], ["S", "1a", 0, 0, 0.469], ["S", "1a", 0, 0, 0.6663], ["S", "1a", 0, 0, 0.8702], ["S", "1b", "1/3", "2/3", 0.1728], ["S", "1b", "1/3", "2/3", 0.3702], ["S", "1b", "1/3", "2/3", 0.5677], ["S", "1b", "1/3", "2/3", 0.7711], ["S", "1b", "1/3", "2/3", 0.975]], "relaxed_in": "r²SCAN", "starting_structure": "a calculated one from the Materials Project"}, "values": {"magnetic_order": "antiferromagnetic", "kind_of_order_is_decided_in_this_method": true, "net_moment_μB_per_formula_unit": 0.0, "site_moments_μB": {"Mn1": [4.1, -4.1], "Mn2": [4.1, -4.1]}, "list_of_orders": [{"order": "the ground state's order (spins opposed in 2/3 of the Mn1–Mn1 pairs at 3.83 Å, 2/3 of the Mn2–Mn2 pairs at 3.83 Å, none of the Mn1–Mn2 pairs at 6.46 Å and none at 25.11 Å)", "energy_meV_per_magnetic_atom": -130}, {"order": "spins opposed in 2/3 of the Mn1–Mn1 pairs at 3.83 Å, 2/3 of the Mn2–Mn2 pairs at 3.83 Å, none of the Mn1–Mn2 pairs at 6.46 Å and all at 25.11 Å", "energy_meV_per_magnetic_atom": -130}, {"order": "spins opposed in 2/3 of the Mn1–Mn1 pairs at 3.83 Å, 2/3 of the Mn2–Mn2 pairs at 3.83 Å, all of the Mn1–Mn2 pairs at 6.46 Å and all at 25.11 Å", "energy_meV_per_magnetic_atom": -129}, {"order": "parallel spins", "energy_meV_per_magnetic_atom": 0}]}, "ground_state": {"method": "r²SCAN", "program": "dft", "energy_above_hull_meV_per_atom": 9}, "notes_on_the_results": {"notes": ["By their coarse meshes of k-points, the list's energies can be several meV off.", "Spins are opposed in 2/3 of the Mn1–Mn1 pairs at 3.82 Å and in 2/3 of the Mn2–Mn2 pairs at 3.82 Å. The spins form alternating (100) layers, 3.3 Å apart.", "This is the lowest state found from ten collinear starts. The list's distances and energies, per Mn, are from rougher runs with fewer k-points, on the structure relaxed from parallel spins. With the two compared states relaxed and with the full k-points, this state lies 137 meV per Mn below parallel spins. The list leaves out further states, from −129 up.", "By our own fit to the orders' energies, the Mn2–Mn2 pairs at 3.83 Å favour opposed spins, yet this order has 1/3 of them parallel. So a non-collinear order, which this search leaves out, may be lower.", "In its magnetic order, a distortion strains the crystal by up to 0.2% and shifts atoms by up to 0.02 Å, which is averaged out in the structure that is given. Before that averaging, Mn2 has 4 S (1 at 2.36, 2 at 2.39 and 1 at 2.41 Å); Mn1 has 4 S (1 at 2.36, 2 at 2.39 and 1 at 2.41 Å).", "Without a U, the gap in r²SCAN of a compound with moments on an open d shell can be several times too narrow."]}}